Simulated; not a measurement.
{"formula": "Ba2TaN3", "space_group": "Cmce", "property": "orbital make-up of the electronic states", "method": {"name": "r²SCAN, with Löwdin's projections of the states", "program": "our DFT code", "known_error": "In our tests on 61 crystals, our DFT code and VASP agreed within 0.05 eV on a centre and 1 point on a share nine times in ten, but another choice of orbitals often changes a share by 10 to 60% of itself, and typically moves a centre by 0.1 eV, or by 0.3 for an early metal's d and 0.7 for a metal's p."}, "notes": ["Our DFT code projects the states on free atoms' orbitals, made orthogonal by Löwdin's method, and our own script averages over energy, so counts and shares are approximate.", "A shell's centre is the mean energy of the middle 80% of its filled states, over all its element's atoms, and its marks are the means around their 10% and 90% points. Its count includes its share of the bonds, so a formally empty shell has one too.", "What a shell has below the lowest energy that is counted, as in the 2s bands of N, O and F, is left out, so its count can be short.", "Energies are from the valence-band top, and states are counted down to −12 eV, or −17 for Ba 5p. A shell may have gaps between its marks, so its centre is a mean and needn't be a level. Weight in a distant band can pull a mark far out, and the centre too.", "The shares of the highest filled and the lowest empty state are means over any states that are degenerate with them. Those within 0.3 eV can differ, since a flatter band nearby can outweigh that state.", "The rest of the states lies in shells that aren't named, such as most elements' outer s, or in no orbital, as between the atoms. Most metals' empty p shells aren't projected on, so their neighbours' counts and shares take in part of that weight.", "The empty d shell of Ba is projected on for the shares, and not for the counts.", "The d shell of Ba is wide enough to take in part of the neighbours' states, so its weight in the filled states can be too high.", "These states are calculated without spin–orbit coupling, which would split Ba 5p and Ta 5d.", "The remaining notes are on the crystal's structure and ground state.", "One of its competing phases is an azide, and r²SCAN makes azides too stable beside N₂. So an azide can seem stable though the real one would release energy by giving off N₂.", "The gap in r²SCAN is typically 20 to 30% too narrow, by our tests."], "structure": {"cell": {"a": 6.17, "b": 11.915, "c": 13.298}, "sites": [["Ba", "8f", 0, 0.0541, 0.1401], ["Ba", "8f", 0, 0.1346, 0.5777], ["Ta", "8f", 0, 0.2474, 0.3351], ["N", "8e", 0.25, 0.2846, 0.25], ["N", "8f", 0, 0.0909, 0.3701], ["N", "8f", 0, 0.1579, 0.9514]], "relaxed_in": "r²SCAN", "starting_structure": "a guess, made by putting other elements into another crystal's structure, and relaxing or resizing it with learned potentials"}, "values": {"filled_shells": {"Ba 5p": {"electrons_per_atom": 6.0, "centre_eV": -12.01, "lower_mark_eV": -13.3, "upper_mark_eV": -11.0}, "Ta 5d": {"electrons_per_atom": 3.1, "centre_eV": -2.6, "lower_mark_eV": -6.3, "upper_mark_eV": -1.3}, "N 2p": {"electrons_per_atom": 4.4, "centre_eV": -1.53, "lower_mark_eV": -3.4, "upper_mark_eV": -0.3}}, "shares_within_0.3_eV_of_the_valence_band_top_percent": {"N 2p": 84, "Ba 5d": 10, "Ta 5d": 1, "the rest": 6}, "shares_within_0.3_eV_of_the_conduction_band_bottom_percent": {"Ba 5d": 79, "Ta 5d": 12, "N 2p": 6, "the rest": 3}, "shares_of_the_highest_filled_state_percent": {"N 2p": 92, "Ta 5d": 3, "Ba 5d": 1, "the rest": 3}, "shares_of_the_lowest_empty_state_percent": {"Ba 5d": 87, "Ta 5d": 8, "N 2p": 4, "the rest": 2}}, "ground_state": {"method": "r²SCAN", "program": "our DFT code", "energy_above_hull_meV_per_atom": 0, "magnetic_order": "none"}, "notes_on_the_results": {"notes": ["The highest energy at which Ba 5p holds most of the states is −10.73 eV, and the next band begins 7.00 eV above that."]}, "run_times": {"this_property": ["Our DFT code, r²SCAN single point with density of states, 2 runs (24 atoms, 75 k-points, 500-point k-mesh for the density of states): 54 to 56 s each on 16 vCPUs (AMD EPYC).", "Of these, the runs added for the analysis of the shells (methods run: r²SCAN) used 15 vCPU-minutes.", "Of these, the runs added for the analysis of the band edges (methods run: r²SCAN) used 14 vCPU-minutes.", "A calculation may also rest on runs that weren't added for it."]}}